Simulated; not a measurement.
{"formula": "BaMgPdSn2", "space_group": "I-4m2", "property": "relaxed structure and formation energy", "method": {"name": "r²SCAN", "program": "dft", "known_error": "On alloys and other crystals with few anions or none in our tests, it missed measured formation enthalpies by 0.05 eV per atom and volumes by 1.5% on average. Its competing phases and elements may have used any of our builds. Put on one zero, their energies agreed within 0.13 meV per atom in nine of ten, but about one magnetic run in fifty ended in another state."}, "notes": ["A learned potential took the relaxation's first steps, and DFT finished it. No distortion of lower symmetry was looked for, except any that an order of spins or orbitals brings, so the crystal may be unstable against one.", "The values with spin–orbit coupling rest on a further run, with no atom moved. All the others leave it out.", "The hull is built from a list of measured and predicted phases of these elements, in the same method. Most of those were relaxed by a learned potential and then loosely by DFT, which in a few left the potential's cell as it was.", "In our tests the cohesive energies of 22 transition metals missed by 0.4 eV per atom on average, and a compound carries its elements' errors in proportion.", "The states at the Fermi level are averaged over about 0.1 eV.", "Our list of phases has no other structure of this formula, so none was compared.", "r²SCAN puts grey tin, the reference for Sn, about 0.1 eV per atom too far below white tin, the metal (against the real difference in Mehl et al., arXiv:2010.07168). So a metal's formation energy can be about 0.1 eV too high for each Sn atom, as our fit to measured intermetallics also finds, with a wide scatter. That changes its energy above the hull only where elemental Sn is a competing phase."], "structure": {"cell": {"a": 4.725, "c": 11.927}, "sites": [["Ba", "2a", 0, 0, 0], ["Mg", "2c", 0, 0.5, 0.25], ["Pd", "2d", 0, 0.5, 0.75], ["Sn", "4e", 0, 0, 0.3767]], "relaxed_in": "r²SCAN", "before_relaxation": {"source": "a calculated one from the Alexandria database", "space_group": "I-4m2", "cell": {"a": 4.73, "c": 12.068}, "sites": [["Ba", "2a", 0, 0, 0], ["Mg", "2c", 0, 0.5, 0.25], ["Pd", "2d", 0, 0.5, 0.75], ["Sn", "4e", 0, 0, 0.3776]]}}, "values": {"formation_energy_eV_per_atom": -0.622, "energy_above_hull_meV_per_atom": 82, "cohesive_energy_eV_per_atom": 3.5, "band_gap_eV": 0.0, "states_at_fermi_level_per_eV_per_atom": 0.39, "unenhanced_sommerfeld_coefficient_mJ_per_K2_per_mol_of_atoms": 0.91, "density_g_per_cm3": 6.31, "volume_Å3_per_atom": 26.62, "magnetic_order": "none", "formation_energy_with_spin_orbit_eV_per_atom": -0.622, "band_gap_with_spin_orbit_eV": 0.0, "states_at_fermi_level_with_spin_orbit_per_eV_per_atom": 0.39, "dimensions_of_bonding": 3, "is_polar": false, "nearest_neighbours_Å": {"Mg–Sn": 2.8, "Pd–Sn": 2.8, "Ba–Sn": 3.65}, "neighbours": {"Ba": "8 Sn at 3.65 Å, 4 Mg at 3.80 Å and 4 Pd at 3.80 Å", "Mg": "4 Sn at 2.80 Å, 4 Pd at 3.34 Å and 4 Ba at 3.80 Å", "Pd": "4 Sn at 2.80 Å, 4 Mg at 3.34 Å and 4 Ba at 3.80 Å", "Sn": "2 Mg at 2.80 Å, 2 Pd at 2.80 Å, 1 Sn at 2.94 Å and 4 Ba at 3.65 Å"}, "lowest_mixture_of_other_formulas": [{"formula": "BaSn2", "space_group": "P-3m1", "share_of_atoms": 0.6, "formation_energy_eV_per_atom": -0.696, "structure_is_from": "the Materials Project"}, {"formula": "MgPd", "space_group": "Pm-3m", "share_of_atoms": 0.4, "formation_energy_eV_per_atom": -0.717, "structure_is_from": "the Materials Project"}], "energy_above_that_mixture_meV_per_atom": 82}, "notes_on_the_results": {"notes": ["The formation energy is relative to bcc Ba, hcp Mg, fcc Pd (ferromagnetic in r²SCAN, unlike the real metal; the moments lower that metal by about 10 meV per Pd atom) and grey Sn.", "No lower state came from starting with parallel or opposed spins."]}, "run_times": {"relaxation_and_ground_state": ["The learned potential PET-MAD, first guess at the structure, which DFT may not use (5 atoms): 20 s on 4 vCPUs (AMD EPYC).", "r²SCAN single point, 9 runs: from 8 s (5 atoms, 243 k-points, light settings) to 26 s (10 atoms, 128 k-points, spin-polarised, light settings) on 4 vCPUs (Intel Xeon), summing to 2.2 min.", "r²SCAN single point (10 atoms, 144 k-points, spin-polarised, light settings): 19 s on 16 vCPUs (Intel Xeon).", "r²SCAN relaxation (5 atoms, 288 k-points, 4 steps): 24 s on 4 vCPUs (Intel Xeon).", "r²SCAN single point with band energies (5 atoms, 400 k-points, bands at 153 k-points): 30 s on 4 vCPUs (Intel Xeon).", "r²SCAN single point with density of states (5 atoms, 147 k-points, 1,176-point k-mesh for the density of states): 20 s on 4 vCPUs (Intel Xeon).", "r²SCAN+SOC single point with density of states (5 atoms, 147 k-points, 1,176-point k-mesh for the density of states): 29 s on 16 vCPUs (Intel Xeon).", "Together these used 28 vCPU-minutes."]}}